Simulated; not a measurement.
{"material": "amorphous SiO₂/largely crystalline HfO₂ with an oxide layer of 75% Y and 25% Sc", "family": "dipole layers between amorphous silica and largely crystalline hafnia", "design": {"dopant": "Y", "codopant": "Sc", "share": 25}, "added_cations_1e14_per_cm2": {"Sc": 1.81, "Y": 5.44}, "method": "Learned potentials made this structure. NEP89 quenched the two films, and PET-MAD relaxed them, and then, with every mass set to 25 u, melted the middle of the stack at 5000 K, held it at 3200 K for 4.5 ps, cooled it to 1400 K in 9 ps and then to 100 K, and relaxed it. r²SCAN at 500 eV (PAW, Γ point, dipole correction) then relaxed it for up to 12 steps, towards 0.12 eV/Å. Atoms tagged 0 stayed where the potentials put them, and those tagged 2 moved as one body. The undoped stacks' and crystalline oxides' values were calculated beforehand in the DFT code, with the same PAW files. A threshold shift is the vacuum step of a blank, which is the same stack with a layer of HfO₂, less this stack's.", "check_against_measurements": "This method missed its check: for six elements, differences between mean shifts were 0.32 V off, where 0.25 was allowed and predicting no change gives 0.44. That supports a large change's direction, and not its size. The other quantities are unchecked. Measured with Sc alone, in other stacks: −0.05 V for a whole film of its oxide, with fixed charge taken out (Adachi et al., ECS Transactions 11(4), 157, 2007). Measured with Y alone, in other stacks: −0.14 V for 0.1 nm of its oxide, and −0.22 V for 0.7 nm (Zheng et al., IEEE Transactions on Electron Devices, 2022).", "limits": "There is no silicon channel, gate metal or fixed charge, and the layer was put at the interface by hand. The potentials have no explicit long-range electrostatics. PET-MAD's energies favour large dipoles more than r²SCAN's do, so it probably exaggerates differences between layers. The slab's free faces can set its gap. The melt's height is fixed by an assumed volume for each oxide, which the added thickness mostly repeats.", "note": "This is one small glass. Its step scatters from glass to glass by 0.6 to 1.2 V, depending on the layer, so only the mean of many is a prediction. A state's shares are as the DFT code divides it among the atoms, and another division would give other shares.", "zero_of_the_shifts": "The blank only adds HfO₂ to HfO₂, which should shift nothing, yet its vacuum step lies 0.26 ± 0.05 V from that of the stack with no layer, for an unknown cause. So the zero of these shifts is unsure by about that much, and those from the blank were mostly more negative than the measured ones.", "threshold_shift_of_all_cells_V": {"mean": -0.371, "standard_error": 0.071, "cells": 128, "mean_from_the_stack_with_no_layer": -0.106}, "r2SCAN": {"vacuum_step_hafnia_less_silica_eV": -2.036, "slab_gap_eV": 4.11, "highest_filled_state_shares": {"O": 0.95, "Si": 0.03, "Hf": 0.0, "Y": 0.02, "Sc": 0.0}, "lowest_empty_state_shares": {"O": 0.4, "Si": 0.0, "Hf": 0.6, "Y": 0.0, "Sc": 0.01}, "threshold_shift_V": 0.033, "largest_force_left_eV_per_angstrom": 0.095, "dopants": {"Sc": {"effective_coordination_number": 4.61, "oxygen_bond_angstrom": 2.068, "share_of_its_oxygens_on_Si": 0.56, "share_of_its_oxygens_on_Hf": 0.67}, "Y": {"effective_coordination_number": 5.47, "oxygen_bond_angstrom": 2.286, "share_of_its_oxygens_on_Si": 0.59, "share_of_its_oxygens_on_Hf": 0.52}}, "Si_O_Si_bridges": 39, "oxygens_on_one_Si": 18, "O_O_bonds": 0}, "structure_from_the_learned_potentials": {"cell_angstrom": [10.5, 10.5, 30.0], "elements": "O O Si O Si Si Si O O O O Si O O O O O O O Si O Si O Si O Si Si O O Si O Si O O O O O Si O O Si O Si Si O O Si O O O O Si Si O O O Si O Si O O O O O O O O Si O Si Si O Hf O O Hf O Hf O O Hf O Hf O O O O O Hf Hf O O Hf O O O O Hf O O Hf O O O O O O O Hf Hf O O O O Hf O Hf O Hf Hf O O Hf Hf Hf O O Hf O O Hf O Hf O O O O Hf O Hf O O O O Y O O O Y O Sc O O Sc Y O Y O O O Y O O Y", "tags": "01110001101101101001010101101101101111000100010111111011000110001001110122111111122221211221121121211211112212212122222112221121222221112211212111111111111111111111", "positions_angstrom": [[1.367, 3.552, 9.412], [3.098, 4.778, 14.498], [6.717, 5.152, 9.946], [5.145, 4.284, 13.0], [2.68, 0.043, 7.617], [1.785, 3.06, 7.916], [7.221, 2.867, 6.301], [4.07, 6.428, 12.596], [9.244, 0.017, 11.054], [1.906, 1.447, 7.849], [6.7, 9.933, 11.928], [0.861, 6.488, 14.375], [5.672, 4.278, 9.004], [7.7, 8.008, 14.03], [1.802, 7.249, 13.218], [3.459, 10.0, 8.963], [2.745, 4.335, 11.747], [0.466, 3.497, 6.991], [2.461, 7.602, 8.943], [9.716, 2.674, 17.052], [6.526, 1.433, 5.9], [9.197, 8.518, 13.642], [8.234, 2.994, 7.653], [7.649, 0.01, 10.768], [9.153, 5.465, 6.923], [5.846, 3.244, 14.055], [4.414, 8.522, 15.067], [6.089, 9.77, 7.134], [5.478, 9.664, 15.435], [3.18, 7.783, 12.543], [8.081, 5.749, 9.242], [10.494, 9.54, 11.242], [1.287, 2.212, 11.649], [5.876, 3.805, 6.514], [1.725, 1.398, 14.141], [9.838, 8.308, 12.129], [6.086, 6.337, 10.803], [1.414, 3.686, 11.018], [10.291, 7.312, 8.236], [7.688, 7.738, 7.712], [4.943, 3.433, 7.825], [9.456, 10.043, 14.064], [8.811, 6.591, 8.044], [9.366, 3.856, 6.771], [3.839, 0.305, 6.47], [3.486, 8.412, 11.102], [5.399, 0.698, 6.866], [7.488, 1.632, 10.689], [9.057, 3.152, 12.626], [6.748, 4.093, 15.049], [10.19, 7.621, 14.662], [9.7, 4.697, 12.629], [7.694, 2.763, 11.8], [5.242, 8.067, 8.924], [7.194, 4.088, 11.087], [0.17, 4.667, 11.323], [3.756, 8.474, 9.495], [8.5, 3.417, 5.382], [6.584, 8.789, 8.301], [3.881, 8.897, 13.544], [8.537, 5.755, 12.706], [1.533, 9.385, 7.321], [3.312, 3.668, 7.614], [7.314, 9.8, 9.35], [3.278, 8.212, 16.114], [0.505, 9.265, 9.714], [5.182, 1.82, 8.056], [2.019, 1.062, 12.542], [6.674, 2.248, 13.032], [3.626, 4.897, 12.966], [1.046, 8.33, 8.5], [1.23, 10.177, 12.104], [8.431, 9.68, 23.084], [4.933, 0.615, 24.611], [1.629, 6.995, 20.675], [1.464, 0.378, 18.408], [5.392, 6.622, 17.48], [4.793, 5.439, 19.012], [10.067, 1.748, 18.427], [10.277, 9.577, 18.886], [10.074, 2.79, 20.371], [10.178, 5.548, 22.803], [1.426, 4.429, 23.088], [3.181, 0.292, 22.8], [3.179, 5.539, 22.793], [6.593, 1.505, 17.691], [10.181, 0.297, 22.792], [8.505, 9.317, 16.856], [1.454, 5.474, 19.425], [6.681, 7.015, 24.185], [1.429, 0.614, 24.612], [1.416, 9.492, 21.013], [3.605, 6.155, 16.294], [1.426, 3.056, 24.562], [10.335, 4.271, 18.986], [6.554, 4.25, 18.816], [4.926, 3.057, 24.566], [8.593, 5.472, 18.621], [3.178, 3.013, 22.606], [3.597, 0.982, 12.333], [6.69, 2.95, 20.465], [8.428, 5.868, 24.618], [3.101, 4.178, 19.192], [1.366, 4.138, 21.023], [2.861, 6.354, 18.211], [4.396, 4.256, 16.89], [10.179, 8.271, 22.605], [6.68, 8.269, 22.602], [6.624, 8.315, 20.428], [10.18, 7.018, 24.19], [4.93, 5.866, 24.607], [6.685, 9.539, 18.79], [10.181, 3.021, 22.604], [8.452, 4.114, 20.884], [3.181, 7.012, 24.181], [3.18, 8.265, 22.597], [10.181, 1.764, 24.186], [6.682, 0.296, 22.794], [6.681, 1.762, 24.19], [3.182, 2.788, 20.553], [1.506, 1.708, 20.098], [8.431, 0.614, 24.612], [1.43, 9.679, 23.084], [3.18, 1.762, 24.19], [10.337, 8.341, 20.478], [4.911, 1.79, 20.068], [8.429, 8.309, 24.558], [3.197, 8.36, 20.492], [4.929, 8.307, 24.555], [8.432, 3.056, 24.56], [4.929, 4.424, 23.087], [6.681, 5.544, 22.796], [8.43, 4.431, 23.09], [0.256, 5.081, 13.846], [0.838, 10.202, 16.591], [8.466, 9.114, 20.958], [1.432, 8.308, 24.556], [4.931, 9.678, 23.084], [4.894, 9.501, 20.947], [8.265, 0.346, 18.104], [1.432, 5.867, 24.614], [8.548, 3.781, 17.274], [6.675, 3.017, 22.609], [4.861, 2.214, 14.822], [6.967, 7.839, 16.315], [1.466, 6.353, 15.872], [7.476, 6.698, 19.721], [3.028, 1.405, 17.563], [6.555, 6.403, 12.865], [10.266, 6.824, 18.991], [0.009, 0.748, 15.125], [4.98, 4.225, 20.961], [8.921, 1.435, 16.306], [6.41, 3.388, 16.9], [2.824, 2.749, 15.787], [2.958, 9.569, 18.882], [4.839, 0.301, 18.45], [8.577, 6.562, 16.996], [4.764, 7.049, 20.227], [5.18, 7.055, 14.918], [10.346, 8.111, 16.984], [8.231, 1.65, 20.106], [0.597, 2.844, 16.249], [5.34, 0.313, 13.315]]}, "structure_after_r2SCAN": {"cell_angstrom": [10.5, 10.5, 30.0], "elements": "O O Si O Si Si Si O O O O Si O O O O O O O Si O Si O Si O Si Si O O Si O Si O O O O O Si O O Si O Si Si O O Si O O O O Si Si O O O Si O Si O O O O O O O O Si O Si Si O Hf O O Hf O Hf O O Hf O Hf O O O O O Hf Hf O O Hf O O O O Hf O O Hf O O O O O O O Hf Hf O O O O Hf O Hf O Hf Hf O O Hf Hf Hf O O Hf O O Hf O Hf O O O O Hf O Hf O O O O Y O O O Y O Sc O O Sc Y O Y O O O Y O O Y", "tags": "01110001101101101001010101101101101111000100010111111011000110001001110122111111122221211221121121211211112212212122222112221121222221112211212111111111111111111111", "positions_angstrom": [[1.367, 3.552, 9.412], [3.085, 4.748, 14.449], [6.715, 5.158, 9.94], [4.992, 4.135, 12.814], [2.68, 0.043, 7.617], [1.785, 3.06, 7.916], [7.221, 2.867, 6.301], [4.054, 6.396, 12.575], [9.255, 0.049, 11.043], [1.906, 1.447, 7.849], [6.719, 9.991, 11.907], [0.824, 6.399, 14.271], [5.672, 4.278, 9.004], [7.604, 7.956, 13.915], [1.771, 7.182, 13.143], [3.459, 10.0, 8.963], [2.615, 4.38, 11.709], [0.466, 3.497, 6.991], [2.461, 7.602, 8.943], [9.647, 2.533, 16.827], [6.526, 1.433, 5.9], [9.114, 8.416, 13.511], [8.234, 2.994, 7.653], [7.665, 0.039, 10.736], [9.153, 5.465, 6.923], [5.762, 3.214, 13.906], [4.317, 8.51, 15.034], [6.089, 9.77, 7.134], [5.335, 9.67, 15.478], [3.158, 7.746, 12.508], [8.081, 5.749, 9.242], [10.469, 9.525, 11.22], [1.277, 2.17, 11.635], [5.876, 3.805, 6.514], [1.793, 1.316, 14.085], [9.778, 8.248, 12.002], [6.084, 6.328, 10.817], [1.338, 3.646, 11.0], [10.291, 7.312, 8.236], [7.688, 7.738, 7.712], [4.943, 3.433, 7.825], [9.419, 9.936, 13.918], [8.811, 6.591, 8.044], [9.366, 3.856, 6.771], [3.839, 0.305, 6.47], [3.493, 8.404, 11.095], [5.399, 0.698, 6.866], [7.504, 1.658, 10.597], [9.007, 3.091, 12.638], [6.624, 4.183, 14.833], [10.11, 7.489, 14.501], [9.661, 4.625, 12.604], [7.674, 2.739, 11.753], [5.242, 8.067, 8.924], [7.183, 4.107, 11.112], [0.05, 4.577, 11.252], [3.756, 8.474, 9.495], [8.5, 3.417, 5.382], [6.584, 8.789, 8.301], [3.807, 8.884, 13.517], [8.564, 5.738, 12.714], [1.533, 9.385, 7.321], [3.312, 3.668, 7.614], [7.314, 9.8, 9.35], [3.178, 8.14, 16.054], [0.505, 9.265, 9.714], [5.182, 1.82, 8.056], [2.045, 1.007, 12.481], [6.628, 2.203, 12.948], [3.548, 4.876, 12.898], [1.046, 8.33, 8.5], [1.22, 10.127, 12.099], [8.333, 9.43, 22.752], [4.835, 0.366, 24.279], [1.496, 6.743, 20.483], [1.401, 0.128, 18.25], [5.339, 6.5, 17.372], [4.717, 5.18, 18.825], [9.987, 1.578, 18.179], [10.14, 9.412, 18.633], [9.993, 2.585, 20.094], [10.08, 5.298, 22.471], [1.328, 4.179, 22.756], [3.083, 0.042, 22.468], [3.081, 5.289, 22.461], [6.55, 1.389, 17.554], [10.083, 0.047, 22.46], [8.492, 9.193, 16.578], [1.354, 5.28, 19.18], [6.583, 6.765, 23.853], [1.331, 0.364, 24.28], [1.327, 9.249, 20.655], [3.593, 6.108, 16.194], [1.328, 2.806, 24.23], [10.257, 4.068, 18.677], [6.502, 4.072, 18.56], [4.828, 2.808, 24.234], [8.528, 5.277, 18.357], [3.08, 2.764, 22.274], [3.62, 0.941, 12.248], [6.615, 2.659, 20.123], [8.33, 5.618, 24.286], [2.963, 3.954, 18.884], [1.253, 3.907, 20.711], [2.857, 6.298, 18.167], [4.356, 4.176, 16.779], [10.081, 8.021, 22.273], [6.582, 8.019, 22.27], [6.537, 8.094, 20.124], [10.082, 6.768, 23.858], [4.832, 5.616, 24.275], [6.621, 9.262, 18.413], [10.083, 2.771, 22.272], [8.361, 3.88, 20.566], [3.083, 6.763, 23.849], [3.082, 8.015, 22.265], [10.084, 1.514, 23.854], [6.584, 0.046, 22.462], [6.583, 1.512, 23.858], [3.095, 2.53, 20.215], [1.392, 1.468, 19.892], [8.333, 0.364, 24.28], [1.332, 9.429, 22.752], [3.082, 1.512, 23.858], [10.218, 8.123, 20.186], [4.826, 1.541, 19.789], [8.332, 8.06, 24.226], [3.123, 8.023, 20.133], [4.831, 8.057, 24.223], [8.334, 2.806, 24.228], [4.832, 4.174, 22.755], [6.583, 5.294, 22.464], [8.332, 4.181, 22.758], [0.286, 4.958, 13.768], [0.803, 10.043, 16.402], [8.36, 8.949, 20.653], [1.334, 8.058, 24.224], [4.833, 9.428, 22.752], [4.785, 9.255, 20.594], [8.244, 0.173, 17.843], [1.334, 5.617, 24.282], [8.448, 3.616, 16.994], [6.577, 2.767, 22.277], [4.9, 2.182, 14.817], [6.882, 7.774, 16.272], [1.397, 6.294, 15.788], [7.509, 6.514, 19.522], [2.936, 1.273, 17.457], [6.543, 6.253, 12.88], [10.22, 6.631, 18.706], [0.012, 0.619, 14.946], [4.874, 3.963, 20.636], [8.868, 1.289, 16.07], [6.336, 3.233, 16.653], [2.763, 2.658, 15.723], [2.901, 9.33, 18.594], [4.781, 0.053, 18.129], [8.479, 6.416, 16.779], [4.759, 6.776, 20.067], [5.109, 7.06, 14.867], [10.288, 7.948, 16.759], [8.175, 1.397, 19.869], [0.534, 2.73, 16.048], [5.331, 0.26, 13.275]]}, "run_times": ["melt and quench of 2 cells with the learned potential PET-MAD, 64 runs (164 atoms): 2,374 to 6,176 s each on 4 vCPUs (AMD EPYC, Intel Xeon).", "r²SCAN relaxation, 128 runs (164 atoms): 116 to 1,543 s each on 16 vCPUs (AMD EPYC, Intel Xeon).", "HSE06 single point, 4 runs (164 atoms): 417 to 856 s each on 16 vCPUs (AMD EPYC, Intel Xeon)."]}